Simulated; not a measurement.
{"subject": "Diffusion of one Ta adatom on Fe(110)", "series": ["Adatoms on Fe(110), in which the adatom changes", "Ta adatoms on metals' bcc (110) faces, in which the substrate's metal changes"], "substrate": "The cell has Fe₆₄ and one adatom, in 9.91 × 9.91 Å at 109°, and is 21.6 Å high. It was cut from the bcc crystal (a = 2.861 Å in RPBE), with close-packed rows along x, and its lowest 32 atoms are held. In RPBE the slab's moments of over 0.3 μB are all parallel. The clean slab was relaxed in each semilocal method, also from one random shake, which found nothing lower by over 0.02 eV. No other reconstruction was tried, whatever the real face does.", "method": {"RPBE": "Plane-wave PAW in the DFT code, with a cutoff of 420 eV (the middle of a smooth one), 3 × 3 k-points centred on Γ, Gaussian smearing of 0.15 eV extrapolated to zero, and a dipole correction. Spin is collinear, with a free moment. Each site and saddle is converged to 0.03 eV/Å on DFT's own forces, and each saddle's DFT curvature along its path is negative or nearly zero, unless a doubt says otherwise. Forces had an SCF tolerance of 1e-6 eV an atom, which is looser than the default. Each energy had the default, and the program's search for lower electronic states. In a magnetic slab that search keeps the order of the slab's moments.", "r²SCAN+rVV10": "Converged in the same way at its own lattice constant (-0.2%), with a cutoff of 510 eV. Its points began at RPBE's, and it had no search of its own for other sites or paths.", "search": "The learned potential PET-OMat-S v1.0.0, corrected to this case's 10 RPBE points, proposed the structures. From 6 unlike places it found 1 site and traced 2 paths between sites, and 2 exchanges with one surface atom, of which DFT followed the lowest if it came within about 0.6 eV of the hops. Every energy here is DFT's, but which sites a saddle joins, and the stability of each point in other directions, rest on that corrected potential. An exchange that DFT didn't follow can still end far below the adatom's lowest site.", "left_out": "The energies have no zero-point or thermal part, and no spin–orbit coupling. The cell is neutral, and the surface has no defects but those named."}, "known_errors": ["Against 87 measured barriers on flat faces, mostly of metals, r²SCAN+rVV10's median error is 26% (0.08 eV), more often too high than too low, which misses our mark of 20%. Between cases that share an adatom or a substrate and differ by over 0.1 eV, it has the right order in 169 of 186 pairs, with a mean error of 47% of the mean difference. The measurements have errors too, and those of different laboratories sometimes differ severalfold. On the 67 that all three have, the median errors are 25% in r²SCAN+rVV10, 26% in PBEsol and 19% in RPBE.", "Against 26 measured adsorption energies of metal atoms, nearly all on metals, r²SCAN+rVV10's median error is 26% (0.53 eV; always guessing the measured median gives 15%), and it binds too strongly in 21. That misses our mark of 10%.", "A harder search from other starts, begun on another potential, was made for 24 random cases of this sort. It changed none of 31 barriers by over 0.03 eV, and 2 more had a value in only one of the searches. Rearranged structures are only met by chance, and it met one over 0.1 eV below the usual search's lowest in 1 of those cases. In one its lowest site was 1.6 eV (20%) higher.", "In 15 random cases on flat metals, two more layers with a finer k-mesh and more vacuum changed barriers by a mean of 0.01 eV (2% of their mean size) and at most 0.03 eV, and adsorption energies by a mean of 0.04 eV (1% or less of their mean size) and at most 0.14 eV. In 1 case the larger cell gave no barrier. In one more the two cells' lowest sites were unlike structures, 2.8 eV apart.", "In 11 random cases on flat metals, a wider cell changed barriers by a mean of 0.01 eV (3% of their mean size) and at most 0.07 eV, and adsorption energies by a mean of 0.04 eV (1% of their mean size) and at most 0.11 eV. In one more the two cells' lowest sites were unlike structures, 1.1 eV apart."], "meanings": "An adsorption energy is from the clean slab and the free atom, and is negative where the atom binds. A barrier for hopping is the highest saddle on the lowest route that was found from the adatom's lowest site to a copy of it, less that site's energy. A structure counts as rearranged, and not as a site, if an atom of the slab has left its place, or if the adatom lies over 2 Å below where it would touch the slab from above (by covalent radii).", "energies_eV": {"barrier for hopping, in the easiest direction": {"RPBE": 0.253, "r²SCAN+rVV10": 0.271}, "adsorption energy": {"RPBE": -6.745, "r²SCAN+rVV10": -7.237}}, "rates_per_second": {"about": "At 25, 100, 250 and 400 °C, for crossing one copy of that saddle from the site that its barrier counts from, by transition-state theory with no tunnelling or recrossing. Every method takes RPBE's prefactors, which treat the adatom alone, on a held slab, as a quantum harmonic oscillator. The prefactors haven't been checked against measurements, and an error of 0.1 eV in a barrier changes a rate 49-fold at 25 °C and 5.6-fold at 400 °C.", "hopping, in the easiest direction": {"prefactor": "9.2e11, 9.2e11, 9.2e11, 9.2e11 (from vibrations of 0.9, 2.4 and 4.9 THz at the site, and 2.3 and 5.1 THz across the saddle)", "RPBE": "4.8e7, 3.5e8, 3.4e9, 1.2e10", "r²SCAN+rVV10": "2.4e7, 2.0e8, 2.2e9, 8.6e9"}}, "routes_in_RPBE": {"barrier for hopping, in the easiest direction": "Routes of this height span the whole plane. On the corrected potential one of them has 1 move, of 2.5 Å, and advances by (0.8, -2.3) Å."}, "sites_and_saddles_in_RPBE": {"lowest site": {"place": "a long bridge (the lattice's own site)", "nearest_neighbours_A": "2 Fe at 2.30, 1 Fe at 2.57, 1 Fe at 2.59", "height_over_the_clean_slab's_outermost_atom_A": 1.66, "most_displaced_atom_of_the_slab": "Fe, by 0.11 Å", "adatom's_Bader_charge_e": 0.48, "adatom's_Hirshfeld_moment_muB_along_the_top_layer's": -1.15, "change_in_the_work_function_eV": -0.63, "atoms_around_the_adatom_A": "Ta 0.00 0.00 0.00; Fe 0.87 1.20 -1.76; Fe -0.84 -1.22 -1.76; Fe -1.62 1.15 -1.62; Fe 1.65 -1.16 -1.62; Fe 0.01 -0.01 -3.73; Fe -0.01 3.46 -1.63; Fe -3.27 -1.15 -1.63; Fe 3.30 1.13 -1.63; Fe 0.03 -3.48 -1.63"}, "saddle of the hop": {"energy_over_the_lowest_site_eV": 0.253, "place": "a short bridge", "nearest_neighbours_A": "2 Fe at 2.23", "height_over_the_clean_slab's_outermost_atom_A": 1.67, "most_displaced_atom_of_the_slab": "Fe, by 0.15 Å", "adatom's_Bader_charge_e": 0.48, "adatom's_Hirshfeld_moment_muB_along_the_top_layer's": -1.06, "change_in_the_work_function_eV": -0.6, "adatom's_rough_share_of_the_motion_along_the_path": 0.96, "atoms_around_the_adatom_A": "Ta 0.00 0.00 0.00; Fe -1.32 0.02 -1.80; Fe 1.32 -0.01 -1.80; Fe -0.40 -2.26 -1.61; Fe 0.40 2.26 -1.61; Fe 2.07 -2.32 -1.62; Fe -2.07 2.32 -1.62; Fe 0.40 -1.18 -3.73; Fe -0.40 1.18 -3.73; Fe -2.87 -2.30 -1.66; Fe 2.87 2.31 -1.66; Fe -3.72 0.03 -1.64; Fe 3.72 -0.03 -1.64"}}, "clean_surface": {"work_function_eV": {"RPBE": 4.62, "r²SCAN+rVV10": 4.99}, "top_layer's_d_band_centre_from_the_Fermi_level_eV": {"RPBE": {"Fe": -0.7}}, "largest_Hirshfeld_moment_of_an_atom_muB": {"RPBE": 2.73, "r²SCAN+rVV10": 2.88}}, "free_atom": {"moment_muB": {"RPBE": 3.0, "r²SCAN+rVV10": 3.0}}, "run_times": ["r²SCAN+rVV10 relaxation of a bulk metal in the DFT code (1 atoms): 10 s on 8 vCPUs (AMD EPYC).", "r²SCAN+rVV10 relaxation of a clean slab (64 atoms): 313 s on 16 vCPUs (AMD EPYC).", "RPBE relaxation of a bulk metal in the DFT code (1 atoms): 7 s on 8 vCPUs (AMD EPYC).", "RPBE relaxation of a clean slab, 2 runs (64 atoms): 170 to 349 s each on 16 vCPUs (Intel Xeon).", "search for sites and paths on the learned potential PET-OMat-S v1.0.0 (65 atoms): 265 s on 8 vCPUs (AMD EPYC).", "RPBE single points that steer the search in the DFT code, 3 runs (65 atoms): 20 to 25 s each on one H100.", "search for sites and paths on the learned potential PET-OMat-S v1.0.0, corrected to the DFT points so far, 2 runs (65 atoms): 150 to 306 s each on 8 vCPUs (AMD EPYC).", "RPBE points that settle a minimum, and its search for lower states, in the DFT code (65 atoms): 47 s on one H100.", "RPBE points that settle a saddle, and its search for lower states, in the DFT code (65 atoms): 35 s on one H100.", "RPBE single point of a clean slab, with the search for lower states, in the DFT code (64 atoms): 142 s on 16 vCPUs (AMD EPYC).", "RPBE states of a free atom in the DFT code (1 atoms): 17 s on 8 vCPUs (AMD EPYC).", "RPBE single points for the adatom's vibrations in the DFT code, 2 runs (65 atoms): 35 to 37 s each on one H100.", "r²SCAN+rVV10 single point of a clean slab, with the search for lower states, in the DFT code (64 atoms): 958 s on 16 vCPUs (Intel Xeon).", "r²SCAN+rVV10 states of a free atom in the DFT code (1 atoms): 64 s on 8 vCPUs (AMD EPYC).", "r²SCAN+rVV10 points that settle a minimum, and its search for lower states, in the DFT code (65 atoms): 48 s on one H100.", "r²SCAN+rVV10 points that settle a saddle, and its search for lower states, in the DFT code (65 atoms): 49 s on one H100."]}